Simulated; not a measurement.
{"formula": "TiO2", "space_group": "I4/mmm", "property": "refractive index and optical absorption", "method": {"name": "r²SCAN by independent particles, moved to HSE06's gap, without excitons, local fields, phonons or spin–orbit coupling", "program": "dft", "known_error": "In our tests on 54 crystals with direct gaps over 1.2 eV, it missed the refractive index measured below the gap by 3% on average, while Abbe numbers were about a quarter too high, and absorption near the edge was often only half the measured."}, "notes": ["The onsets share the error of HSE06's gap. In our tests on 25 oxides of early transition metals to which it gave 2 to 4 eV, HSE06 missed the measured gap, mostly an edge of absorption, by 0.4 eV on average, and was usually too wide.", "The remaining notes are on the crystal's structure and ground state.", "The gap in r²SCAN is typically 20 to 30% too narrow, by our tests."], "values": {"refractive_index_at_long_wavelengths": 2.25, "electronic_permittivity": 5.07, "refractive_index_at_589_nm": 2.34, "refractive_index_at_589_nm_by_polarisation": {"across c": 2.37, "along c": 2.28}, "birefringence_at_long_wavelengths": 0.087, "birefringence_at_589_nm": 0.095, "abbe_number": 19, "onset_of_direct_absorption_at_1_per_μm_eV": 4.01, "onset_above_band_gap_eV": 0.91, "onset_of_direct_absorption_at_10_per_μm_eV": 4.58, "direct_absorption_at_589_nm_per_μm": 0, "efficiency_of_an_ideal_solar_cell_0.5_μm_thick_by_direct_absorption_percent": 0.0}, "measured": ["Measured on TiO2 (rutile, P42/mnm): electronic permittivity 7.37 (weighted mean over directions).", "Measured on TiO2 (rutile, P42/mnm): electronic permittivity 7 (single crystal, direction not clearly stated).", "Measured on TiO2 (phase not stated): refractive index 2.71 (polymorph).", "Measured on TiO2 (rutile, P42/mnm): refractive index 2.75 (at 480 nm, in the basal plane).", "Measured on TiO2 (phase not stated): refractive index 2.71 (single crystal, at 1530 nm, along c).", "Measured on TiO2 (phase not stated): refractive index 2.7 (at 632 nm, 298 K).", "Measured on TiO2 (rutile, P42/mnm): refractive index 2.5 (at 1000 nm, in the basal plane).", "Measured on TiO2 (rutile, P42/mnm): refractive index 2.5 (at 266 nm, along c, 298 K, bulk).", "Measured on TiO2 (phase not stated): refractive index 2.45 (at 4300 nm).", "Measured on TiO2 (rutile, P42/mnm): refractive index 2.6 (in the basal plane, 300 K, visible light).", "Measured on TiO2 (rutile, P42/mnm): refractive index 2.903 (at 589.3 nm, along c, 293 K).", "Measured on TiO2 (phase not stated): size of the birefringence 0.287 (single crystal).", "Measured on TiO2 (rutile, P42/mnm): size of the birefringence 0.279 (single crystal, at 650 nm).", "Measured on TiO2 (rutile, P42/mnm): size of the birefringence 0.287 (visible)."], "structure": {"cell": {"a": 8.698, "c": 3.762}, "sites": [["Ti", "8i", 0.2911, 0, 0], ["O", "8h", 0.1601, 0.1601, 0], ["O", "8j", 0.1512, 0.5, 0]], "relaxed_in": "r²SCAN", "starting_structure": "a calculated one from the Alexandria database"}, "ground_state": {"method": "r²SCAN", "program": "dft", "energy_above_hull_meV_per_atom": 44, "magnetic_order": "none"}, "notes_on_the_results": {"notes": ["Every transition is moved up by 1.06 eV, which makes the least direct gap 3.85 eV, as in HSE06. The band gap in HSE06 is 3.11 eV, and without phonons nothing is absorbed between the two.", "The transition across r²SCAN's least direct gap, at Γ, is forbidden or nearly so: its Kane energy 2|p|²/m is under 0.01 eV. The first transition at that point whose mean Kane energy is 1 eV or more lies 0.20 eV higher.", "Some polarisation reaches 1 per μm at 3.90 eV, and at 4.39 eV all of them do, a spread of 0.49 eV. By axis, it is first reached at 4.39 eV across c and 3.90 eV along c.", "Up to 11 eV, the mean ε₂, smoothed by 0.1 eV, has peaks of 12 at 5.7 eV, 5.5 at 8.0 eV and 6.1 at 9.0 eV.", "Sunlight (AM1.5G) offers 1.3 mA/cm² above the band gap of 3.11 eV, of which a film 500 nm thick on a mirror, with no reflection at its front, absorbs 0.0 by direct transitions. With only the radiative loss of a perfect absorber with that gap, a film's efficiency would be 0.0%. With so indirect a gap a real film also absorbs with a phonon's help, as silicon does, and could be far more efficient.", "The remaining notes are on the crystal's structure and ground state.", "The crystal's relaxation began in space group I4/m with 12 atoms in the primitive cell, and ended within 0.03 Å of the higher symmetry of space group I4/mmm.", "The crystal lies 44 meV per atom above another structure of this formula, a measured one (COD 7206075) in space group I4_1/amd.", "Another structure of this formula, a measured one (COD 9001681) in space group P4_2/mnm, lies 30 meV per atom below the crystal."]}, "run_times": {"this_property": ["HSE06 single point with band energies (12 atoms, 81 k-points, bands at 6 k-points): 14 s on 16 vCPUs (Intel Xeon).", "r²SCAN single point with independent-particle optics (12 atoms, 160 k-points, 80-point k-mesh for the optics, 101 bands, k·p interpolation between the k-points): 41 s on 4 vCPUs (Intel Xeon).", "r²SCAN single point with independent-particle optics (12 atoms, 160 k-points, 1 k-point for the optics, 39 empty bands): 17 s on 4 vCPUs (Intel Xeon).", "Together these used 7.6 vCPU-minutes."]}}